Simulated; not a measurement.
{"material": "amorphous Si₈₄Ca₁₆ oxynitride with 67% N", "family": "silicate glasses and oxynitrides", "design": {"base": "Si", "second": "Ca", "second_percent": 16, "third": null, "third_percent": 0, "fourth": null, "fourth_percent": 0, "nitrogen": 67}, "nominal_atomic_percent": {"Ca": 6.73, "N": 38.83, "O": 19.12, "Si": 35.32}, "method": "One cell of this glass, which learned potentials quenched from the melt and DFT then relaxed. One cell's values scatter about the glass's. Springs kept the hot anions from pairing. So fast a quench leaves more disorder than a real glass has, and the composition may really crystallise or unmix. VASP then calculated the cells in r²SCAN+rVV10 at one k-point, without spin. A cell counts as relaxed if no force is over 0.15 eV/Å. A learned potential proposes how the ions follow a strain or a field, and directions in which it slides are pinned. That can leave one cell's modulus a fifth too high. The moduli are Voigt's averages, an upper bound. Neighbours are counted within 1.32 times the cation's usual distance to its three nearest anions, and their means are over the cations. The mean bond length averages each kind of bond's median. The formation energy is from the elements' crystals and molecules, whose runs had their own cutoff and k-meshes, with no correction. The electrons' responses are plain r²SCAN's. The spectrum is of independent electrons on a finer mesh, with the empty bands raised by HSE06's shift. Tauc's line is fitted where α is 30,000 to 200,000 per cm, and no gap is given where it ends well below the cells' lowest transitions. The index is at 633 nm, from ε∞ in a finite field, with that spectrum's dispersion.", "check_against_measurements": {"summary": "Against measurements on dense films and bulk glasses of oxides and oxynitrides, this method's mean error, and its root-mean-square error in a change, were: density 1% low and 5% (45 cases); Young's modulus 18% low and 21% (29 cases); index 1% high and 3% (34 cases); dielectric constant κ 3% low and 37% (76 cases); Tauc gap 13% low and 23% (31 cases, and 1 with no value). Over amorphous materials of all sorts, they were 1% high and 2% for 50 bond lengths, and 1% high and 13% for 53 coordination numbers. No formation energy or thermal conductivity was compared.", "properties": {"density": {"bar": "met", "least_change_taken_as_resolved": "12%"}, "Young's modulus": {"bar": "missed, with an error in a change of 21% (23% among films), against a bar of 11% and 64% for predicting no change", "least_change_taken_as_resolved": "26%"}, "refractive index": {"bar": "missed, with an error in a change of 4.1% among films, against a bar of 3.5% and 19% for predicting no change", "least_change_taken_as_resolved": "7%"}, "dielectric constant κ": {"bar": "missed, with an error in a change of 37% (45% among films), against a bar of 15% and 90% for predicting no change", "least_change_taken_as_resolved": "45%"}, "Tauc gap": {"bar": "missed, with an error in a change of 23%, against a bar of 9% and 39% for predicting no change", "least_change_taken_as_resolved": "26%"}, "mean bond length": {"bar": "missed, with an error in a change of 2.7% among films, against a bar of 2% and 22% for predicting no change", "least_change_taken_as_resolved": "4%"}, "mean coordination number": {"bar": "missed, with an error in a change of 13% (15% among films), against a bar of 10% and 69% for predicting no change", "least_change_taken_as_resolved": "17%"}}}, "atoms_in_the_cell": {"Ca": 7, "N": 40, "O": 19, "Si": 36}, "density_g_per_cm3": 2.857, "youngs_modulus_gpa": 156.169, "mean_coordination": 4.349, "mean_bond_length_angstrom": 1.911, "formation_energy_ev_per_atom": -1.697, "static_dielectric_constant": 9.541, "refractive_index": 1.877, "tauc_gap_ev": 5.163, "bulk_modulus_gpa": 111.969, "shear_modulus_gpa": 61.603, "electronic_dielectric_constant": 3.434, "hse06_gap_between_levels_at_gamma_ev": 4.163, "failures": [], "structure_from_the_learned_potential": {"cubic_cell_side_angstrom": 10.8, "positions_angstrom": {"Ca": [[1.396, 8.122, 4.585], [4.861, 10.344, 1.764], [1.562, 1.191, 0.484], [2.199, 4.836, 2.581], [9.682, 3.13, 4.883], [4.618, 4.003, 0.148], [9.002, 7.16, 10.019]], "N": [[9.318, 4.961, 0.216], [3.116, 6.517, 3.725], [6.747, 4.884, 1.514], [3.565, 9.134, 6.332], [1.287, 10.223, 7.664], [9.62, 2.204, 0.886], [5.15, 7.786, 2.022], [1.556, 4.788, 7.458], [6.067, 7.217, 10.206], [6.886, 9.222, 0.555], [6.297, 2.251, 7.36], [10.281, 8.89, 9.234], [9.677, 4.703, 2.688], [7.02, 0.65, 2.116], [5.314, 7.824, 4.864], [9.343, 0.111, 7.467], [8.434, 0.153, 10.243], [3.79, 6.113, 6.297], [5.543, 7.625, 7.726], [7.764, 1.284, 5.161], [9.337, 9.818, 2.023], [5.598, 2.177, 9.865], [10.221, 7.503, 3.457], [7.57, 6.6, 6.495], [5.048, 2.289, 5.233], [0.279, 3.913, 9.564], [3.222, 9.199, 3.403], [7.705, 8.774, 8.659], [7.331, 9.422, 6.065], [9.48, 5.318, 8.008], [4.625, 3.425, 2.467], [8.181, 7.158, 1.511], [6.692, 4.861, 8.633], [3.84, 0.9, 7.847], [5.644, 5.155, 4.303], [0.655, 7.414, 6.989], [2.517, 2.976, 9.661], [7.613, 4.13, 5.97], [8.471, 2.863, 9.178], [2.67, 0.374, 5.365]], "O": [[2.962, 1.687, 3.231], [3.154, 4.021, 4.583], [5.372, 10.13, 9.312], [10.485, 5.423, 5.358], [10.718, 1.063, 9.521], [8.116, 6.019, 4.03], [7.553, 8.736, 3.539], [0.84, 0.165, 3.165], [9.703, 10.276, 4.821], [0.971, 3.499, 1.266], [5.388, 10.367, 4.373], [4.07, 5.608, 8.872], [3.82, 3.558, 7.267], [7.163, 3.073, 3.55], [0.818, 2.363, 4.655], [2.529, 5.259, 0.414], [3.609, 0.473, 10.773], [0.756, 2.118, 7.395], [9.347, 1.492, 3.268]], "Si": [[8.308, 5.423, 1.573], [4.619, 2.18, 6.952], [8.951, 9.934, 8.935], [9.234, 1.653, 10.203], [8.513, 10.701, 5.927], [0.176, 5.783, 6.995], [4.18, 7.766, 3.327], [9.75, 5.976, 3.926], [6.719, 2.922, 8.866], [7.932, 10.474, 1.076], [6.337, 8.927, 9.754], [4.482, 7.688, 6.386], [1.724, 1.178, 4.197], [7.126, 8.134, 7.171], [3.274, 5.056, 7.508], [10.1, 3.71, 1.301], [6.055, 4.195, 2.856], [3.785, 9.975, 4.755], [6.74, 2.566, 5.744], [4.602, 0.817, 9.518], [1.374, 3.29, 8.402], [3.978, 5.461, 4.717], [0.133, 0.706, 7.931], [6.431, 9.089, 4.624], [4.047, 2.767, 3.895], [7.681, 1.515, 3.346], [5.59, 6.266, 8.867], [9.468, 4.266, 9.433], [6.47, 7.593, 1.101], [7.042, 5.609, 5.147], [0.516, 8.707, 7.975], [2.85, 10.586, 6.987], [1.645, 4.09, 10.608], [7.86, 5.156, 7.372], [10.015, 0.008, 3.266], [8.9, 8.259, 2.686]]}}, "structure_relaxed_by_dft": {"cubic_cell_side_angstrom": 10.781, "positions_angstrom": {"Ca": [[1.379, 8.153, 4.574], [4.858, 10.351, 1.773], [1.561, 1.136, 0.499], [1.967, 4.862, 2.679], [9.682, 3.108, 4.925], [4.59, 3.972, 0.177], [9.007, 7.158, 10.018]], "N": [[9.316, 4.941, 0.23], [3.103, 6.505, 3.687], [6.745, 4.879, 1.503], [3.547, 9.124, 6.321], [1.285, 10.218, 7.664], [9.555, 2.174, 0.902], [5.16, 7.818, 2.033], [1.553, 4.794, 7.445], [6.065, 7.202, 10.191], [6.894, 9.203, 0.544], [6.277, 2.257, 7.348], [10.277, 8.89, 9.24], [9.69, 4.693, 2.69], [7.015, 0.643, 2.125], [5.3, 7.818, 4.849], [9.335, 0.103, 7.454], [8.408, 0.156, 10.215], [3.797, 6.095, 6.266], [5.534, 7.61, 7.713], [7.762, 1.283, 5.16], [9.341, 9.806, 2.008], [5.584, 2.171, 9.855], [10.207, 7.488, 3.458], [7.553, 6.584, 6.48], [5.036, 2.277, 5.219], [0.29, 3.908, 9.557], [3.204, 9.195, 3.395], [7.705, 8.749, 8.639], [7.319, 9.405, 6.049], [9.471, 5.315, 7.995], [4.675, 3.35, 2.437], [8.178, 7.148, 1.508], [6.681, 4.85, 8.622], [3.83, 0.899, 7.835], [5.637, 5.134, 4.277], [0.633, 7.42, 6.954], [2.531, 2.976, 9.661], [7.593, 4.121, 5.958], [8.458, 2.863, 9.155], [2.646, 0.388, 5.359]], "O": [[2.984, 1.643, 3.195], [3.152, 4.008, 4.519], [5.364, 10.113, 9.284], [10.46, 5.404, 5.357], [10.705, 1.07, 9.517], [8.101, 6.005, 4.011], [7.554, 8.737, 3.524], [0.849, 0.165, 3.16], [9.698, 10.257, 4.813], [0.955, 3.421, 1.282], [5.376, 10.359, 4.357], [4.056, 5.601, 8.855], [3.787, 3.541, 7.246], [7.187, 3.077, 3.554], [0.848, 2.424, 4.56], [2.484, 5.228, 0.51], [3.594, 0.455, 10.751], [0.737, 2.137, 7.376], [9.35, 1.5, 3.278]], "Si": [[8.303, 5.42, 1.574], [4.604, 2.171, 6.932], [8.937, 9.918, 8.924], [9.208, 1.65, 10.185], [8.501, 10.677, 5.919], [0.173, 5.781, 6.99], [4.16, 7.766, 3.312], [9.733, 5.961, 3.925], [6.706, 2.918, 8.856], [7.927, 10.469, 1.068], [6.332, 8.912, 9.728], [4.471, 7.681, 6.369], [1.734, 1.193, 4.167], [7.114, 8.116, 7.154], [3.267, 5.051, 7.479], [10.066, 3.67, 1.308], [6.066, 4.168, 2.836], [3.771, 9.975, 4.743], [6.72, 2.559, 5.733], [4.589, 0.818, 9.499], [1.394, 3.298, 8.392], [3.974, 5.45, 4.673], [0.132, 0.717, 7.927], [6.421, 9.077, 4.606], [4.054, 2.745, 3.856], [7.682, 1.515, 3.346], [5.582, 6.25, 8.855], [9.464, 4.261, 9.419], [6.466, 7.584, 1.097], [7.026, 5.597, 5.131], [0.5, 8.708, 7.957], [2.838, 10.575, 6.976], [1.637, 4.055, 10.627], [7.849, 5.142, 7.361], [10.005, 0.008, 3.255], [8.897, 8.251, 2.673]]}}, "run_times": ["melt and quench on the learned potential PET-MAD-S 1.6 (with VASP's single points, to correct its pressure), 6 runs (98 to 102 atoms): 2,700 to 7,449 s each on 4 vCPUs (AMD EPYC, Intel Xeon).", "r²SCAN+rVV10 relaxation in VASP, 6 runs (98 to 102 atoms): 223 to 643 s each on 16 vCPUs (AMD EPYC, Intel Xeon).", "r²SCAN response to a field in VASP, 4 runs (98 to 102 atoms): 677 to 1,265 s each on 16 vCPUs (AMD EPYC, Intel Xeon).", "r²SCAN+rVV10 force constants in VASP, 4 runs (98 to 102 atoms): 488 to 592 s each on 16 vCPUs (AMD EPYC, Intel Xeon).", "r²SCAN+rVV10 elastic constants in VASP, 6 runs (98 to 102 atoms): 492 to 948 s each on 16 vCPUs (AMD EPYC, Intel Xeon).", "HSE06 levels in VASP, 4 runs (98 to 102 atoms): 103 to 168 s each on 16 vCPUs (AMD EPYC, Intel Xeon).", "r²SCAN optical spectrum in VASP, 4 runs (98 to 102 atoms): 496 to 643 s each on 16 vCPUs (AMD EPYC, Intel Xeon)."]}